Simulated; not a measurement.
{"formula": "Y2HfO5", "space_group": "Pnma", "property": "spin–orbit splittings at the band edges", "method": {"name": "r²SCAN with spin–orbit coupling", "program": "dft", "known_error": "In our tests on 11 semiconductors with no atom heavier than tellurium, r²SCAN's split-off energies were typically 5% under the measured ones (in Carrier and Wei, arXiv:cond-mat/0403409), while its gaps are usually too narrow, and its spin splittings have had only one test against measurement (Sakano et al., arXiv:1205.3005)."}, "notes": ["The bands, and so the gap, were made self-consistent with spin–orbit coupling, with no atom moved.", "The crystal has an inversion, which with time reversal keeps every level twofold, so no band's spins are split.", "Coordinates of k are in the reciprocal axes of the conventional cell.", "The remaining notes are on the crystal's structure and ground state.", "The gap in r²SCAN is typically 20 to 30% too narrow, by our tests."], "structure": {"cell": {"a": 10.605, "b": 3.724, "c": 11.491}, "sites": [["Y", "4c", 0.1281, 0.25, 0.2265], ["Y", "4c", 0.1301, 0.25, 0.5609], ["Hf", "4c", 0.1625, 0.25, 0.8904], ["O", "4c", 0.2347, 0.25, 0.0543], ["O", "4c", 0.2436, 0.25, 0.7332], ["O", "4c", 0.2627, 0.25, 0.392], ["O", "4c", 0.4848, 0.25, 0.6496], ["O", "4c", 0.5001, 0.25, 0.1055]], "relaxed_in": "r²SCAN", "starting_structure": "a calculated one from the Materials Project"}, "values": {"r²SCAN_gap_without_the_coupling_eV": 4.58, "r²SCAN_gap_with_the_coupling_eV": 4.58, "valence_top_at": "near k = (0.25, 0.39, 0)", "conduction_bottom_at": "Γ", "valence_spin_splitting_meV": 0, "valence_spin_splitting_coefficient_α_eV_Å": 0, "conduction_spin_splitting_meV": 0, "conduction_spin_splitting_coefficient_α_eV_Å": 0}, "ground_state": {"method": "r²SCAN", "program": "dft", "energy_above_hull_meV_per_atom": 72, "magnetic_order": "none"}, "notes_on_the_results": {"notes": ["Without the coupling, neither edge is a threefold level that lies clear of the other bands, so no split-off energy is given.", "The remaining notes are on the crystal's structure and ground state.", "Another structure of this formula, one from the Materials Project in space group Pnma too but with its atoms arranged differently, lies 40 meV per atom below the crystal."]}, "run_times": {"this_property": ["r²SCAN+SOC single point with band energies (32 atoms, 24 k-points, with a search for the band edges over many further k-points): 44 s on 16 vCPUs (AMD EPYC)."]}}